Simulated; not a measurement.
{"formula": "Hf3Fe2Ag", "space_group": "P4/mmm", "property": "plasma frequency and Fermi velocity", "method": {"name": "r²SCAN", "program": "The DFT code and BoltzTraP2 26.3.1", "known_error": "In our tests on 28 metals, its plasma frequencies missed the measured ones by 13% in the median and were mostly too high, most of all in the magnets Fe and FeSn, at 1.7 and 2.6 times the measured."}, "notes": ["BoltzTraP2 interpolated the bands from 696 irreducible k-points. The sums over the Fermi surface are at 300 K, without spin–orbit coupling. The plasma frequency is Drude's, unscreened. All electrons are taken to have one mean free path λ, which isn't calculated. Correlations that make electrons heavier are left out.", "These are the figures of the magnetic order that is given, and can change much with that order.", "The remaining notes are on the crystal's structure and ground state.", "r²SCAN puts the magnetic metals Cr, Fe and Co too low in energy beside many of their compounds, so one that has been made can seem unstable, most of all where that element is among its competing phases.", "r²SCAN can give a metal moments that are too large, or that the real one lacks, and can choose the wrong order."], "structure": {"cell": {"a": 3.17, "c": 10.198}, "sites": [["Hf", "1a", 0, 0, 0], ["Hf", "2g", 0, 0, 0.3038], ["Fe", "2h", 0.5, 0.5, 0.16], ["Ag", "1d", 0.5, 0.5, 0.5]], "relaxed_in": "r²SCAN", "starting_structure": "a calculated one from the Alexandria database"}, "values": {"plasma_frequency_eV": 3.67, "rms_fermi_velocity_1e5_m_per_s": 4.23, "resistivity_times_mean_free_path_1e-16_ohm_m2": 16.4, "lowest_plasma_frequency_eV": 1.31, "highest_plasma_frequency_eV": 4.4, "resistivity_times_mean_free_path_along_best_axis_1e-16_ohm_m2": 11.6, "resistivity_times_mean_free_path_along_worst_axis_1e-16_ohm_m2": 101}, "ground_state": {"method": "r²SCAN", "program": "dft", "energy_above_hull_meV_per_atom": 89, "magnetic_order": "antiferromagnetic"}, "notes_on_the_results": {"notes": ["The plasma frequency is 4.40 eV in the ab plane and 1.31 along c, with a root mean square of 3.67. On their own k-mesh, these sums have 0.49 states per eV and atom at the Fermi level.", "The resistivity times λ is 11.6 × 10⁻¹⁶ Ω m² in the ab plane and 101 along c, with a harmonic mean of 16.4."]}, "run_times": {"this_property": ["r²SCAN single point with band energies, 8 runs (12 atoms, 484 k-points, spin-polarised): from 46 s (bands at 63 k-points) to 91 s (bands at 320 k-points) on 16 vCPUs (AMD EPYC), summing to 9.9 min.", "BoltzTraP2, band interpolation and Boltzmann transport, 4 runs (12 atoms, 20 bands): from 6 s (63 irreducible k-points) to 11 s (696 irreducible k-points) on 4 vCPUs (AMD EPYC), summing to 29 s.", "Together these used 2.7 vCPU-hours."]}}